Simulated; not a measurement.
{"formula": "Rb2Ti6O13", "space_group": "C2/m", "property": "lattice thermal conductivity", "of": {"temperature_K": 300}, "method": {"name": "the phonons' Boltzmann equation with three-phonon, four-phonon and isotope scattering, and wave-like tunnelling between branches, on forces from r²SCAN", "program": "The DFT code, phono3py 4.13 and FourPhonon 1.3, with our own scripts for the force constants", "known_error": "In our test of r²SCAN near 300 K on 44 crystals that are bonded in three dimensions, it lay typically 13% above single crystals' measured values and 50% above polycrystals', and one in ten was off by a factor of 2."}, "notes": ["The crystal is taken as perfectly ordered, and any mixing of its elements on one kind of site, as in a solid solution, would usually lower the conductivity, and greatly if their masses differ widely.", "The conductivity is a mean over directions, for the perfect lattice as it is at 0 K, whether or not that survives to this temperature.", "The force constants were fitted to the forces in 70 randomly displaced supercells, with Born charges found by perturbation theory with r²SCAN.", "The strongest bonds set the cubic forces' share, which says little of a loosely held atom.", "The carriers' medians are weighted by the heat that each mode carries, and that of the free path needn't be the product of the other two. These medians follow whichever modes still carry the heat, so more scattering can raise them.", "The carriers' speed along a direction is only its part that way, and the figures that name no direction are of the mean.", "Branches are counted from the lowest at each wavevector.", "The phonons' mesh has 330 wavevectors, and a listed mode's share of the heat is that of all its equivalent wavevectors together. The modes nearest Γ also stand for the longer waves that the mesh misses, so their shares, and those of the lowest frequencies, depend on the mesh.", "Tunnelling between branches is in the conductivity, and is left out of the shares of the heat and of the medians.", "An element's sites are numbered in the order in which the structure lists them.", "Wavevectors q are in the reciprocal axes of the conventional cell.", "The remaining notes are on the crystal's structure and ground state.", "In a wide-gap oxide of Ti, V, Nb, Ta, Mo or W, the gap in r²SCAN is typically 0 to 15% below the measured edge of absorption, by our tests."], "structure": {"cell": {"a": 15.974, "b": 3.812, "c": 9.123, "beta": 100.49}, "sites": [["Rb", "4i", 0.455, 0, 0.2503], ["Ti", "4i", 0.1144, 0, 0.0953], ["Ti", "4i", 0.1742, 0, 0.4376], ["Ti", "4i", 0.234, 0, 0.78], ["O", "2a", 0, 0, 0], ["O", "4i", 0.0824, 0, 0.2896], ["O", "4i", 0.1393, 0, 0.6155], ["O", "4i", 0.1697, 0, 0.9172], ["O", "4i", 0.2383, 0, 0.2383], ["O", "4i", 0.2963, 0, 0.5718], ["O", "4i", 0.3588, 0, 0.89]], "relaxed_in": "r²SCAN", "starting_structure": "a calculated one from the Materials Project"}, "values": {"conductivity_W_per_m_K": 4.1, "conductivity_by_axis_W_per_m_K": {"a": 2.9, "b": 5.7, "c": 3.7}, "principal_conductivities_W_per_m_K": [2.8, 3.9, 5.7], "isotopically_pure_conductivity_W_per_m_K": 4.2, "conductivity_in_100_nm_grains_W_per_m_K": 3.2, "conductivity_by_axis_within_one_100_nm_grain_W_per_m_K": {"a": 2.0, "b": 4.7, "c": 2.8}, "frequency_below_which_heat_is_carried_in_100_nm_grains_cm-1": {"50%": 98, "90%": 333}, "percent_of_heat_by_the_lowest_three_branches_in_100_nm_grains": 41, "lattice_thermal_diffusivity_mm2_per_s": 1.7, "isochoric_heat_capacity_MJ_per_m3_K": 2.42, "heat_carriers": {"median_free_path_nm": 18, "median_speed_km_per_s": 3.2, "median_lifetime_ps": 6.3, "percent_of_heat_capacity_that_carries_half_the_heat": 0.86}, "heat_carriers_along_the_best_direction": {"median_speed_km_per_s": 2.5, "median_lifetime_ps": 4.6, "percent_of_heat_capacity_that_carries_half_the_heat": 1.3}, "heat_carriers_along_the_worst_direction": {"median_speed_km_per_s": 2.2, "median_lifetime_ps": 9.8, "percent_of_heat_capacity_that_carries_half_the_heat": 0.24}, "frequency_below_which_heat_is_carried_cm-1": {"50%": 69, "90%": 301}, "percent_of_heat_by_frequency_cm-1": {"0 to 50": 35, "50 to 100": 28, "100 to 150": 12, "150 to 200": 7, "200 to 250": 4, "250 to 300": 4, "300 to 350": 4, "350 to 400": 2, "over 400": 4}, "percent_of_heat_by_branch": {"1": 22, "2": 18, "3": 14, "4": 5, "5": 4, "6": 2, "7 to 63": 35}, "modes_that_carry_the_most_heat": [{"branch": 3, "at": "q = (1/3, 0, 0)", "equivalent_wavevectors": 2, "frequency_cm-1": 45, "speed_km_per_s": 6.1, "lifetime_ps": 25, "percent_of_heat": 4.2}, {"branch": 1, "at": "q = (0, 1/11, 0)", "equivalent_wavevectors": 2, "frequency_cm-1": 30, "speed_km_per_s": 3.6, "lifetime_ps": 58, "percent_of_heat": 4.0}, {"branch": 1, "at": "q = (1/3, 0, 0)", "equivalent_wavevectors": 2, "frequency_cm-1": 24, "speed_km_per_s": 3.4, "lifetime_ps": 54, "percent_of_heat": 2.7}, {"branch": 2, "at": "q = (0, 0, 1/5)", "equivalent_wavevectors": 2, "frequency_cm-1": 31, "speed_km_per_s": 3.9, "lifetime_ps": 37, "percent_of_heat": 2.7}, {"branch": 1, "at": "q = (0, 1/11, 1/5)", "equivalent_wavevectors": 4, "frequency_cm-1": 40, "speed_km_per_s": 4.0, "lifetime_ps": 17, "percent_of_heat": 2.4}, {"branch": 2, "at": "q = (1/3, 1/11, 0)", "equivalent_wavevectors": 4, "frequency_cm-1": 39, "speed_km_per_s": 3.5, "lifetime_ps": 20, "percent_of_heat": 2.1}, {"branch": 3, "at": "q = (0, 0, 1/5)", "equivalent_wavevectors": 2, "frequency_cm-1": 54, "speed_km_per_s": 5.2, "lifetime_ps": 16, "percent_of_heat": 2.0}, {"branch": 2, "at": "q = (0, 1/11, 0)", "equivalent_wavevectors": 2, "frequency_cm-1": 32, "speed_km_per_s": 4.1, "lifetime_ps": 22, "percent_of_heat": 2.0}], "heat_capacity_weighted_anharmonic_linewidth_percent_of_frequency": 2.9, "cubic_forces_at_classical_thermal_displacements_percent_of_harmonic": 14, "four_phonon_percent_of_heat_carrying_phonons_scattering": 7, "tunnelling_percent_of_conductivity": 16}, "ground_state": {"method": "r²SCAN", "program": "dft", "energy_above_hull_meV_per_atom": 0, "magnetic_order": "none"}, "notes_on_the_results": {"notes": ["The direction of the lowest principal value lies 16° from a.", "The conductivity would be 6% higher without four-phonon scattering, and 1% lower in the relaxation-time approximation.", "Our own correction for the longest sound waves, which phono3py's mesh samples poorly, gives 13% of the conductivity.", "The grains' walls are taken to scatter every phonon. The conductivity in grains includes 0.67 W/(m K) of tunnelling, which was calculated again with the walls' scattering added to the modes' widths. The values by axis within one grain include tunnelling.", "Tunnelling isn't calculated again for the mean values without four-phonon scattering and with one isotope of each element, but is held at 0.66 W/(m K).", "By the fitted force constants, the lowest optical mode at Γ is 72 cm⁻¹, moving the atoms mostly along c, with 91% of its kinetic energy on Rb; and the lowest mode of the waves that double the cell, at q = (0, 0, 1/2), is 52 cm⁻¹, moving the atoms mostly along a, with 41% of its kinetic energy on Ti (23% on Ti1 and 17% on Ti3), 30% on O and 30% on Rb. A mode can be low because its atoms are heavy, so these shares needn't show which atom is held most loosely.", "A separate calculation of its harmonic spectrum, by frozen waves, found no imaginary mode at its own wavevectors."]}, "run_times": {"this_property": ["Drawing of randomly displaced supercells: 3 s on 4 vCPUs (AMD EPYC).", "r²SCAN single point, 74 runs: from 8 s (63 atoms, 8 k-points) to 33 s (105 atoms, 2×2×2 k-mesh) on 16 vCPUs, summing to 17 min.", "r²SCAN DFPT permittivity and Born charges with their ground state (21 atoms, 36 k-points, further k-points of its own for the field's response): 25 s on 16 vCPUs (AMD EPYC).", "phono3py and FourPhonon, phonon Boltzmann transport with three-phonon scattering and randomly sampled four-phonon processes, after a fit of force constants to given forces (21 atoms, 330 three-phonon q-points): 6.7 min on 16 vCPUs (AMD EPYC).", "Together these used 6.5 vCPU-hours."]}}